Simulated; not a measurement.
{"formula": "Pu(NO2)3", "space_group": "R3m", "property": "relaxed structure and formation energy", "method": {"name": "r²SCAN", "program": "dft", "known_error": "On compounds of Pa to Cm in our tests, with or without rVV10, it missed over 50 measured formation enthalpies by 0.07 to 0.08 eV per atom and 147 volumes by 2.2% on average."}, "notes": ["A learned potential took the relaxation's first steps, and DFT finished it. No distortion of lower symmetry was looked for, except any that an order of spins or orbitals brings, so the crystal may be unstable against one.", "The values with spin–orbit coupling rest on a further run, with no atom moved and the spins started along c. All the others leave it out. With Pa to Cm we haven't tested the coupling's effect on the formation energy against measurement, and it can differ much between functionals and between programs.", "The hull is built from a list of measured and predicted phases of these elements, in the same method. Most of those were relaxed by a learned potential and then loosely by DFT, which in a few left the potential's cell as it was.", "In our tests the cohesive energies of Th to Cm missed by up to 1 eV per atom.", "The density takes Pu's mass number as 244.", "A label such as O1 counts that element's sites, in the structure's order.", "The formation energy is relative to distorted δ-Pu (not its usual form, antiferromagnetic in r²SCAN, unlike the real metal), N₂ molecules and O₂ molecules.", "Our list of phases has no other structure of this formula, so none was compared.", "A partly filled 5f shell has several states in r²SCAN, and a calculation can end in one that is up to 0.1 eV per atom above the lowest, with another gap and another ranking of the magnetic orders.", "The moments on plutonium are the spins alone, without the orbital moment, which opposes the spin and is usually as large or larger. The real moments on plutonium, and their order, may be quite different, or they may vanish. With five 5f electrons plutonium's real moment is about 1 μB at most, and with six it is zero, so a larger spin here doesn't mean a larger real moment.", "Plutonium has no stable isotope, so this crystal is radioactive.", "Its gap is called direct or indirect in the zone of the magnetic cell, which is twice as large as the crystal's primitive cell and folds its bands. r²SCAN puts the filled 5f levels of plutonium too high and the empty ones too low, so the real gap may be much wider than r²SCAN's, as it was by 1.5 to 2 eV in our tests of three dioxides.", "With spin–orbit coupling a gap in r²SCAN is usually too narrow, so it needn't be nearer the real one than the gap without.", "r²SCAN can choose the wrong magnetic order, or give one to a crystal that really has none."], "structure": {"cell": {"a": 10.184, "c": 4.187}, "sites": [["Pu", "3a", 0, 0, 0], ["N", "9b", 0.155, 0.845, 0.444], ["O", "9b", 0.0842, 0.9158, 0.4966], ["O", "9b", 0.1936, 0.8064, 0.6927]], "relaxed_in": "r²SCAN", "before_relaxation": {"source": "a calculated one from the Open Quantum Materials Database", "space_group": "R3m", "cell": {"a": 10.207, "c": 4.085}, "sites": [["Pu", "3a", 0, 0, 0], ["N", "9b", 0.1555, 0.8445, 0.4436], ["O", "9b", 0.0838, 0.9162, 0.497], ["O", "9b", 0.1934, 0.8066, 0.7034]]}}, "values": {"formation_energy_eV_per_atom": -0.927, "energy_above_hull_meV_per_atom": 254, "cohesive_energy_eV_per_atom": 4.39, "band_gap_eV": 0.82, "gap_is_direct": false, "least_direct_gap_eV": 0.89, "density_g_per_cm3": 5.06, "volume_Å3_per_atom": 12.54, "magnetic_order": "antiferromagnetic", "kind_of_order_is_decided_in_this_method": true, "net_moment_μB_per_formula_unit": 0.0, "formation_energy_with_spin_orbit_eV_per_atom": -0.916, "band_gap_with_spin_orbit_eV": 0.7, "dimensions_of_bonding": 3, "is_polar": true, "nearest_neighbours_Å": {"N–O": 1.24, "Pu–O": 2.47}, "neighbours": {"Pu": "9 O (3 at 2.47, 3 at 2.56 and 3 at 2.58 Å)", "N": "2 O at 1.24 and 1.27 Å (113° apart)", "O1": "1 N at 1.27 Å and 2 Pu at 2.56 and 2.58 Å", "O2": "1 N at 1.24 Å and 1 Pu at 2.47 Å"}, "lowest_mixture_of_other_formulas": [{"formula": "N2O4", "space_group": "Im-3", "share_of_atoms": 0.6, "formation_energy_eV_per_atom": -0.176, "structure_is_from": "the Materials Project"}, {"formula": "PuO2", "space_group": "Fm-3m", "share_of_atoms": 0.3, "formation_energy_eV_per_atom": -3.581, "structure_is_from": "the Materials Project"}, {"formula": "N2", "space_group": "Pa-3", "share_of_atoms": 0.1, "formation_energy_eV_per_atom": -0.016, "structure_is_from": "the Materials Project"}], "energy_above_that_mixture_meV_per_atom": 254}, "notes_on_the_results": {"notes": ["Through its 9 O, Pu shares faces with 2 Pu. That count leaves out N.", "In its magnetic order, a distortion shifts atoms by up to 0.08 Å, which is averaged out in the structure that is given. Before that averaging, Pu has 9 O at 2.44 to 2.61 Å."]}, "run_times": {"relaxation_and_ground_state": ["The learned potential PET-OMat, first guess at the structure, which DFT may not use (10 atoms): 7 s on 4 vCPUs (Intel Xeon).", "r²SCAN single point, 7 runs (10 atoms, spin-polarised): from 55 s to 89 s (both of those: 175 k-points, light settings) on 4 vCPUs (Intel Xeon), summing to 8.3 min.", "r²SCAN single point, 11 runs (spin-polarised): from 17 s (20 atoms, 5×5×5 k-mesh, light settings) to 97 s (20 atoms, 128 k-points, light settings) on 16 vCPUs, summing to 8.9 min.", "r²SCAN relaxation, 6 runs (spin-polarised): from 31 s (10 atoms, 175 k-points, 6 steps) to 6.6 min (20 atoms, 162 k-points, 4 steps) on 16 vCPUs, summing to 16 min.", "r²SCAN single point with band energies, 3 runs (20 atoms, spin-polarised): from 58 s (162 k-points, bands at 38 k-points) to 3.4 min (162 k-points, bands at 168 k-points) on 16 vCPUs, summing to 5.4 min.", "r²SCAN+SOC single point with band energies, 2 runs (20 atoms, 48 k-points): 2.9 min (bands at 15 k-points) and 4.8 min (with a search for the band edges over many further k-points) on 16 vCPUs.", "Together these used 11 vCPU-hours."]}}